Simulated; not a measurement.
{"formula": "Ba4AgAuO6", "space_group": "Cmcm", "property": "point defect", "of": {"defect": "Ba on Au's site"}, "method": {"name": "HSE06 supercell at one k-point, with the atoms held where r²SCAN left them after a search in PBEsol, and corrected for its size", "program": "VASP 6.6.1, with our DFT code for the band gap and the permittivities, and pydefect 0.10.1 for the correction"}, "notes": ["Charges from +3 to −1 were calculated, in a supercell of 72 atoms whose images lie 10.9 Å apart. There, at one mean-value k-point, away from Γ, VASP relaxed 15 defect structures with PBEsol, and then, with r²SCAN, the best at each charge that the defect held. A relaxation stops, often at its first step in the second functional, once it is predicted to gain under 4 meV more in the first or 8 meV in the second, and that gain is counted. One that runs out of steps may have up to 50 meV left. The size correction (after Kumagai and Oba) uses a static permittivity of 12 to 20 by axis.", "VASP then ran HSE06 on four of the defect's structures and on the perfect cell, with the atoms held. Those are the states that were stable in r²SCAN or might become so, and the hybrid hasn't tested any other charge. The valence-band top is the perfect cell's highest level, moved by r²SCAN's step from its k-point to the true top, and the gap of 3.1 eV is HSE06's by our DFT code. These values leave out spin–orbit coupling, which hardly changes the ground state's gap.", "The remaining notes are on the crystal's structure and ground state.", "r²SCAN puts Cu's and Ag's filled d levels too high, so such a compound's gap is typically 0.8 to 1.5 eV too narrow, and can close."], "caution": "Some of these results are doubtful; see the notes after them.", "structure": {"cell": {"a": 13.258, "b": 5.807, "c": 11.431}, "sites": [["Ag", "4c", 0, 0.4052, 0.25], ["Ba", "8e", 0.3536, 0, 0], ["Ba", "8g", 0.1457, 0.9338, 0.25], ["Au", "4a", 0, 0, 0], ["O", "8e", 0.1538, 0, 0], ["O", "8f", 0, 0.27, 0.6089], ["O", "8g", 0.1598, 0.4022, 0.25]], "relaxed_in": "r²SCAN", "starting_structure": "a measured one from the Crystallography Open Database"}, "values": {"stable_charges": null, "transition_levels": null}, "ground_state": {"method": "r²SCAN", "program": "our DFT code", "energy_above_hull_meV_per_atom": 0, "magnetic_order": "none"}, "notes_on_the_results": {"notes": ["Its levels in HSE06 aren't settled, since not every run finished soundly.", "Counting from the valence-band top, the study from r²SCAN's energies, in the same gap, has (+1/0) at 0.26 eV; (0/−1) at 1.09 eV. Not all of that study's levels are settled.", "These further numbers aren't settled. By HSE06's own states, at 0 and −1, (0/−1) lies 0.91 eV above the valence-band top."], "on_the_method": {"known_error": "This sort of defect wasn't checked systematically, but donors' levels deeper than 0.1 eV were 0.3 eV from measured ones on average, and anion vacancies' 0.5 eV."}}, "run_times": {"this_property": ["Our DFT code, r²SCAN single point (24 atoms, 24 k-points): 23 s on 4 vCPUs (AMD EPYC).", "Our DFT code, HSE06 single point with band energies (24 atoms, 24 k-points, bands at 5 k-points): 4.9 min on 16 vCPUs (AMD EPYC).", "Our DFT code, r²SCAN single point with band energies (24 atoms, 75 k-points, bands at 4 k-points): 11 s on 16 vCPUs (AMD EPYC).", "Our DFT code, r²SCAN DFPT Γ-point phonons, permittivity and Born charges with their ground state (24 atoms, 40 k-points, further k-points of its own for the field's response): 8.4 min on 16 vCPUs (Intel Xeon).", "pydefect, finite-size charge corrections, 22 runs: 2 to 5 s each on 4 vCPUs (AMD EPYC), summing to 69 s.", "Its runs, timed or not, include those on the perfect crystal, and the semilocal search for the defect's structures."]}}